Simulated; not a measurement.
{"formula": "KTlIn2Te4", "space_group": "I422", "property": "band gap", "method": {"name": "HSE06, without phonons or spin–orbit coupling, but for the values that name the coupling", "program": "dft", "known_error": "In our tests on 56 compounds of Tl, Pb or Bi, HSE06 without spin–orbit coupling missed the measured gap by 0.5 eV on average, and was usually too wide."}, "notes": ["HSE06's band edges were sought on its k-mesh, at points where the ground state's bands lie at or near their edges, and where its own levels pointed to a narrower gap. So a place that symmetry doesn't fix is usually taken from those bands, and is only rough.", "The change that spin–orbit coupling makes to the gap is from HSE06 made self-consistent with it.", "In our tests on 16 gaps under 4 eV, HSE06 with the coupling was 0.2 eV narrower than measured on average, and it can be 1 eV narrower in an ionic crystal.", "Coordinates of k are in the reciprocal axes of the conventional cell."], "structure": {"cell": {"a": 8.533, "c": 7.273}, "sites": [["K", "2a", 0, 0, 0], ["Tl", "2b", 0, 0, 0.5], ["In", "4c", 0, 0.5, 0], ["Te", "8j", 0.3207, 0.8207, 0.25]], "relaxed_in": "r²SCAN+rVV10", "starting_structure": "a calculated one from the Open Quantum Materials Database"}, "values": {"band_gap_eV": 1.86, "gap_type": "indirect", "valence_top_at": "near k = (0.21, 0.21, 0)", "conduction_bottom_at": "near k = (0.5, 0.5, 0.26)", "least_direct_gap_eV": 2.02, "least_direct_gap_at": "near k = (0.5, 0.5, 0.26)", "band_gap_with_spin_orbit_eV": 1.61, "least_direct_gap_with_spin_orbit_eV": 1.71}, "ground_state": {"method": "r²SCAN+rVV10", "program": "dft", "energy_above_hull_meV_per_atom": 0, "band_gap_eV": 1.49, "band_gap_with_spin_orbit_eV": 1.29, "magnetic_order": "none"}, "run_times": {"this_property": ["HSE06 single point with band energies, 2 runs (8 atoms): 17 s (3×3×3 k-mesh, bands at 2 k-points) and 25 s (4×4×4 k-mesh, bands at 6 k-points) on 16 vCPUs (AMD EPYC).", "HSE06+SOC single point with band energies (8 atoms, 3×3×3 k-mesh, bands at 2 k-points): 94 s on 16 vCPUs (AMD EPYC).", "Together these used 36 vCPU-minutes."]}}